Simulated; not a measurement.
{"formula": "Sc2(CN2)3", "space_group": "R-3c", "property": "lattice thermal conductivity", "of": {"temperature_K": 600}, "method": {"name": "the phonons' Boltzmann equation with three-phonon, four-phonon and isotope scattering, and wave-like tunnelling between branches, on forces from r²SCAN", "program": "The DFT code, and phono3py 4.13, with our own scripts for the force constants, the four-phonon rates and the isotopes' scattering", "known_error": "In our test of r²SCAN near 300 K on 44 crystals that are bonded in three dimensions, it lay typically 13% above single crystals' measured values and 50% above polycrystals', and one in ten was off by a factor of 2. Our first tests had four-phonon rates from the quartic constants alone. With this record's method, on r²SCAN's or r²SCAN+rVV10's forces from the DFT code, 68 crystals' conductivities near 300 K lay a median of 12% above their measured values, and missed them by a factor of 1.3 on average. Most of those have no molecular ion."}, "notes": ["The crystal is taken as perfectly ordered, and any mixing of its elements on one kind of site, as in a solid solution, would usually lower the conductivity, and greatly if their masses differ widely.", "The conductivity is a mean over directions, for the perfect lattice as it is at 0 K, whether or not that survives to this temperature.", "The force constants were fitted to the forces in 64 randomly displaced supercells, with Born charges found by perturbation theory with r²SCAN.", "The strongest bonds set the cubic forces' share, which says little of a loosely held atom.", "The carriers' medians are weighted by the heat that each mode carries, and that of the free path needn't be the product of the other two. These medians follow whichever modes still carry the heat, so more scattering can raise them.", "Branches are counted from the lowest at each wavevector.", "The phonons' mesh has 441 wavevectors, and a listed mode's share of the heat is that of all its equivalent wavevectors together. The modes nearest Γ also stand for the longer waves that the mesh misses, so their shares, and those of the lowest frequencies, depend on the mesh.", "Tunnelling between branches is in the conductivity, and is left out of the shares of the heat and of the medians.", "The grains' walls are taken to scatter every phonon. The values by axis within one grain have the bulk crystal's tunnelling.", "Wavevectors q are in the reciprocal axes of the conventional cell.", "The remaining notes are on the crystal's structure and ground state.", "The gap in r²SCAN is typically 20 to 30% too narrow, by our tests."], "values": {"conductivity_W_per_m_K": 4.4, "conductivity_by_axis_W_per_m_K": {"a": null, "b": null, "c": 5.2}, "isotopically_pure_conductivity_W_per_m_K": 4.4, "conductivity_in_100_nm_grains_W_per_m_K": 3.6, "conductivity_by_axis_within_one_100_nm_grain_W_per_m_K": {"a": null, "b": null, "c": 4.3}, "frequency_below_which_heat_is_carried_in_100_nm_grains_cm-1": {"50%": 90, "90%": 283}, "percent_of_heat_by_the_lowest_three_branches_in_100_nm_grains": 57, "lattice_thermal_diffusivity_mm2_per_s": 1.8, "isochoric_heat_capacity_MJ_per_m3_K": 2.5, "heat_carriers": {"median_free_path_nm": 16, "median_speed_km_per_s": 3.1, "median_lifetime_ps": 4.5, "percent_of_heat_capacity_that_carries_half_the_heat": 1.3}, "frequency_below_which_heat_is_carried_cm-1": {"50%": 76, "90%": 254}, "percent_of_heat_by_frequency_cm-1": {"0 to 50": 23, "50 to 100": 43, "100 to 150": 13, "150 to 200": 5, "200 to 250": 6, "250 to 300": 3, "300 to 350": 1, "350 to 400": 1, "400 to 450": 1, "over 450": 4}, "percent_of_heat_by_branch": {"1": 21, "2": 23, "3": 21, "4": 4, "5": 7, "6": 1, "7 to 66": 22}, "modes_that_carry_the_most_heat": [{"branch": 3, "at": "q = (1/7, 0, 0)", "equivalent_wavevectors": 6, "frequency_cm-1": 58, "speed_km_per_s": 6.0, "lifetime_ps": 10, "percent_of_heat": 4.1}, {"branch": 2, "at": "q = (1/7, 0, 1/3)", "equivalent_wavevectors": 6, "frequency_cm-1": 42, "speed_km_per_s": 4.8, "lifetime_ps": 16, "percent_of_heat": 3.4}, {"branch": 2, "at": "q = (0, 1/7, 1/3)", "equivalent_wavevectors": 6, "frequency_cm-1": 43, "speed_km_per_s": 4.6, "lifetime_ps": 15, "percent_of_heat": 3.1}, {"branch": 3, "at": "q = (0, 1/7, 1/3)", "equivalent_wavevectors": 6, "frequency_cm-1": 67, "speed_km_per_s": 7.2, "lifetime_ps": 5.6, "percent_of_heat": 2.7}, {"branch": 3, "at": "q = (1/7, 0, 1/3)", "equivalent_wavevectors": 6, "frequency_cm-1": 68, "speed_km_per_s": 6.8, "lifetime_ps": 5.4, "percent_of_heat": 2.4}, {"branch": 1, "at": "q = (1/7, 0, 0)", "equivalent_wavevectors": 6, "frequency_cm-1": 27, "speed_km_per_s": 2.7, "lifetime_ps": 29, "percent_of_heat": 2.4}, {"branch": 3, "at": "q = (0, 0, 1/3)", "equivalent_wavevectors": 2, "frequency_cm-1": 47, "speed_km_per_s": 12, "lifetime_ps": 12, "percent_of_heat": 2.2}, {"branch": 2, "at": "q = (0, 1/7, 2/3)", "equivalent_wavevectors": 6, "frequency_cm-1": 52, "speed_km_per_s": 4.5, "lifetime_ps": 14, "percent_of_heat": 2.0}], "heat_capacity_weighted_anharmonic_linewidth_percent_of_frequency": 3.9, "cubic_forces_at_classical_thermal_displacements_percent_of_harmonic": 21, "four_phonon_percent_of_heat_carrying_phonons_scattering": 14, "tunnelling_percent_of_conductivity": 14}, "structure": {"cell": {"a": 5.958, "c": 28.96}, "sites": [["Sc", "12c", 0, 0, 0.1649], ["C", "18e", 0.3026, 0, 0.25], ["N", "36f", 0.0011, 0.4021, 0.957]], "relaxed_in": "r²SCAN", "starting_structure": "a calculated one from the Materials Project"}, "ground_state": {"method": "r²SCAN", "program": "dft", "energy_above_hull_meV_per_atom": 0, "magnetic_order": "none"}, "notes_on_the_results": {"notes": ["The isotopes' scattering is by Tamura's formula, with each atom's density of modes from our own sum over 15,151 wavevectors, in place of phono3py's widths.", "The four-phonon rates are our own sum of the golden rule. Beside the quartic constants, their amplitude has the cubic ones in second order, which cancel much of the quartic term where stiff bonds swing.", "Resonances, which the three-phonon rates already count, are subtracted from the four-phonon ones, and a rate that then falls below zero is set to zero. Setting those rates to zero raises the mean linewidth by at least 15%.", "The values along a and b aren't settled, since in the relaxation-time approximation they change by 14% between a coarser mesh of phonons and this one.", "The conductivity along c may not be converged, since the mesh of phonons has no more wavevectors along c than the coarser one that checks it.", "The conductivity would be 16% higher without four-phonon scattering, and unchanged in the relaxation-time approximation.", "Our own correction for the longest sound waves, which phono3py's mesh samples poorly, gives 9% of the conductivity.", "Tunnelling isn't calculated again for the mean values without four-phonon scattering, with one isotope of each element and in grains, but is held at 0.62 W/(m K).", "By the fitted force constants, the lowest optical mode at Γ is 78 cm⁻¹, moving the atoms mostly perpendicular to c, with 50% of its kinetic energy on N and 50% on Sc; and the lowest mode of the waves that double the cell, at q = (0, 0, 3/2), is 52 cm⁻¹, moving the atoms mostly perpendicular to c, with 45% of its kinetic energy on Sc, 44% on N and 11% on C.", "A separate calculation of its harmonic spectrum, by frozen waves, found no imaginary mode at its own wavevectors."]}, "run_times": {"this_property": ["Drawing of randomly displaced supercells: 3 s on 4 vCPUs (Intel Xeon).", "r²SCAN single point, 58 runs: from 8 s (110 atoms, 2 k-points) to 35 s (110 atoms, 4 k-points) on 16 vCPUs, summing to 12 min.", "r²SCAN single point, 10 runs: from 10 s (66 atoms, 2 k-points) to 23 s (66 atoms, 4 k-points) on 4 vCPUs (AMD EPYC), summing to 2.8 min.", "r²SCAN DFPT permittivity and Born charges with their ground state (22 atoms, 32 k-points, further k-points of its own for the field's response): 14 s on 16 vCPUs (AMD EPYC).", "phono3py and our own script, phonon Boltzmann transport with three-phonon scattering and randomly sampled four-phonon processes, after a fit of force constants to given forces (22 atoms, 441 three-phonon q-points): 28 min on 16 vCPUs (AMD EPYC).", "Together these used 11 vCPU-hours."]}}